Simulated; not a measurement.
{"formula": "MgCo5MnO12", "space_group": "P1", "property": "one free layer's structure and bands, and the energy to peel it off the crystal", "method": {"name": "r²SCAN+U+rVV10 (U = 2.3 eV on Co and 1.7 eV on Mn), with HSE06 for the gap that is marked so", "program": "dft", "known_error": "Layers with moments or a Hubbard U are all but untested against measurement, and in our tests of r²SCAN+rVV10 on others its exfoliation energies lay within the wide scatter of measurements for three crystals and 35% under the one measurement for a fourth, the gaps of 11 monolayers were on average a fifth narrower than tunnelling spectra give on a substrate (which itself narrows them), and the ionisation energies of three dichalcogenides were within 0.15 eV of the usual values on a substrate, so that with the narrow gaps their affinities came out 0.4 to 0.6 eV too large, while wide-gap BN's ionisation energy was 1.5 eV too small. Those tests were all without HSE06."}, "notes": ["The layer is polar, so its ionisation energies and affinities are for its lower face and then its upper one, by the heights in its structure.", "The layer's gap and levels depend on the Hubbard U, and on the program: in our tests on three such layers, two programs' gaps differed by 0.03 to 0.5 eV.", "The layer's values leave out spin–orbit coupling.", "The free layer keeps the order of spins that it has within the crystal, and no other was tried.", "The shortest contact between the crystal's layers is O–O.", "The layer was relaxed with about 14 Å of vacuum between its images, keeping its symmetry, and wasn't tested for distortions or unstable vibrations. Its cell is converged to about 0.3% by its stress, with any steps made between relaxations in fixed cells.", "The space group and the ground state are the bulk crystal's, as are the sizes of the errors in the later notes, though their warnings about the method hold for the layer too.", "The remaining notes are on the crystal's structure and ground state.", "In our tests on oxides, the gap in r²SCAN with a U missed measured ones by 0.5 eV on average, and was about as often too wide as too narrow.", "r²SCAN+U+rVV10 can choose the wrong magnetic order, or give one to a crystal that really has none."], "caution": "The crystal's structure or ground state is in some doubt; see the notes after the results.", "structure": {"free_layer": {"layer_group_in_its_standard_setting": "p1", "cell": {"a": 4.849, "b": 8.386, "gamma": 90.02}, "columns": ["element", "x", "y", "height_Å", "moment_within_its_sphere_μB"], "atoms": [["Mg", 0.0015, 0.0, -0.005, 0.0], ["Mg", 0.5015, 0.5, -0.005, 0.0], ["Co", 0.1744, 0.8341, -2.448, -0.98], ["Co", 0.6744, 0.3341, -2.448, 0.98], ["Co", 0.1722, 0.5018, -2.421, 0.01], ["Co", 0.6722, 0.0018, -2.421, -0.01], ["Co", 0.0031, 0.6669, 2.397, 0.01], ["Co", 0.5031, 0.1669, 2.397, -0.01], ["Co", 0.0026, 0.3335, 2.413, 1.05], ["Co", 0.5026, 0.8335, 2.413, -1.05], ["Co", 0.0027, 0.0003, 2.582, 0.97], ["Co", 0.5027, 0.5003, 2.582, -0.97], ["Mn", 0.174, 0.1697, -2.465, -2.59], ["Mn", 0.674, 0.6697, -2.465, 2.59], ["O", 0.008, 0.9997, -3.375, 0.08], ["O", 0.508, 0.4997, -3.375, -0.08], ["O", 0.0018, 0.3353, -3.374, 0.02], ["O", 0.5018, 0.8353, -3.374, -0.02], ["O", 0.0101, 0.6706, -3.369, -0.02], ["O", 0.5101, 0.1706, -3.369, 0.02], ["O", 0.348, 0.3382, -1.412, -0.03], ["O", 0.848, 0.8382, -1.412, 0.03], ["O", 0.3463, 0.665, -1.411, 0.0], ["O", 0.8463, 0.165, -1.411, 0.0], ["O", 0.327, 0.0001, -1.407, 0.03], ["O", 0.827, 0.5001, -1.407, -0.03], ["O", 0.1589, 0.1593, 1.444, -0.04], ["O", 0.6589, 0.6593, 1.444, 0.04], ["O", 0.1858, 0.499, 1.448, 0.01], ["O", 0.6858, 0.999, 1.448, -0.01], ["O", 0.1633, 0.8425, 1.45, -0.01], ["O", 0.6633, 0.3425, 1.45, 0.01], ["O", 0.3296, 0.3298, 3.366, -0.04], ["O", 0.8296, 0.8298, 3.366, 0.04], ["O", 0.3462, 0.9983, 3.37, 0.03], ["O", 0.8462, 0.4983, 3.37, -0.03], ["O", 0.333, 0.6726, 3.375, 0.04], ["O", 0.833, 0.1726, 3.375, -0.04]], "relaxed_in": "r²SCAN+U+rVV10 (U = 2.3 eV on Co and 1.7 eV on Mn)"}, "bulk_crystal": {"cell": {"a": 4.849, "b": 4.844, "c": 9.372, "alpha": 84.97, "beta": 79.88, "gamma": 59.94}, "sites": [["Mg", "1a", -0.0035, -0.0007, 0.008], ["Co", "1a", 0.0934, 0.9984, 0.7277], ["Co", "1a", 0.4202, 0.332, 0.746], ["Co", "1a", 0.5801, 0.9959, 0.2693], ["Co", "1a", 0.7536, 0.6653, 0.7476], ["Co", "1a", 0.9135, 0.3313, 0.2721], ["Mn", "1a", 0.2481, 0.66, 0.2742], ["O", "1a", 0.0546, 0.3141, 0.8503], ["O", "1a", 0.1252, 0.6538, 0.6416], ["O", "1a", 0.2079, 0.3285, 0.3724], ["O", "1a", 0.2707, -0.001, 0.1594], ["O", "1a", 0.3667, 0.6806, 0.8509], ["O", "1a", 0.464, 1.0022, 0.6424], ["O", "1a", 0.5521, 0.6585, 0.3719], ["O", "1a", 0.6292, 0.3232, 0.1599], ["O", "1a", 0.7335, 1.0009, 0.8504], ["O", "1a", 0.7788, 0.3391, 0.6431], ["O", "1a", 0.8787, 0.0003, 0.3726], ["O", "1a", 0.9547, 0.6695, 0.1598]], "relaxed_in": "r²SCAN+U+rVV10 (U = 2.3 eV on Co and 1.7 eV on Mn)", "starting_structure": "a calculated one from the Materials Project"}}, "values": {"exfoliation_energy_meV_per_Å2": 25.2, "exfoliation_energy_meV_per_atom": 27, "layer_band_gap_eV": 1.58, "layer_band_gap_hse06_eV": 2.65, "layer_ionisation_energy_eV": [8.56, 8.65], "layer_electron_affinity_eV": [6.99, 7.07], "layer_step_in_vacuum_level_eV": 0.09, "layer_magnetic_order": "antiferromagnetic", "layer_thickness_between_outermost_nuclei_Å": 6.75, "layer_strain_when_freed_percent": 0.0, "layer_spacing_in_the_crystal_Å": 9.23, "shortest_contact_between_layers_Å": 2.94}, "ground_state": {"method": "r²SCAN+U+rVV10", "program": "dft", "energy_above_hull_meV_per_atom": 133, "magnetic_order": "antiferromagnetic", "kind_of_order_is_decided_in_this_method": false}, "notes_on_the_results": {"notes": ["Whether the layer's gap is direct is left open, since its cell is nearly 6 copies of a smaller one.", "In HSE06, by the DFT code, at the same positions and without spin–orbit coupling or a dipole correction, the layer's gap is 2.65 eV. The crystal's gap in HSE06 is 2.58 eV.", "The cell given is the layer's magnetic one, with 2 times the area of its chemical cell.", "Its electrons with a Hubbard U keep the orbitals that they fill in the crystal.", "The remaining notes are on the crystal's structure and ground state.", "The magnetic order is undecided, since the lowest states are too close to rank with confidence.", "The gap depends on the order: in r²SCAN+U+rVV10 and on the same k-points, another state, with a net moment of 2.0 μB per formula unit, has a gap that is 0.10 eV narrower."]}, "run_times": {"this_property": ["r²SCAN+U+rVV10 single point, 9 runs (38 atoms, spin-polarised): from 36 s (45 k-points) to 63 s (15 k-points, cell with vacuum) on 16 vCPUs (AMD EPYC), summing to 6.4 min.", "r²SCAN+U+rVV10 relaxation in a fixed cell, 4 runs (38 atoms, 15 k-points, spin-polarised, cell with vacuum): from 70 s (5 steps) to 81 s (6 steps) on 16 vCPUs (AMD EPYC), summing to 5.1 min.", "r²SCAN+U+rVV10 single point with band energies, 2 runs (38 atoms, 15 k-points, spin-polarised, cell with vacuum): 2.8 min (bands at 44 k-points) and 3.8 min (bands at 53 k-points) on 16 vCPUs (AMD EPYC).", "HSE06 single point with band energies, 2 runs (38 atoms, bands at 2 k-points, spin-polarised): 1.9 min (24 k-points) and 2.7 min (8 k-points, cell with vacuum) on 32 vCPUs (AMD EPYC).", "Together these used 7.3 vCPU-hours."]}}